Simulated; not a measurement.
{"series": "A radical breaks one of a surface atom's bonds (the etchant: Cl; the surface: Ge(100)-(2×1), with one H on each dimer atom; the site: 1; the atom's end groups: Cl; the atom's bonds to the solid: 3; the atom that the radical attacks: the reacting one; the kind of bond: one to the solid)", "what_changes": "the bond", "about": "These values are gathered from the members' own records, and the series may have further members that aren't given here. A pair of members is compared in the methods that have both. The methods disagree on it if two put it in opposite orders, each by more than any stated margin, and it's otherwise too close to tell if one is within that margin. Signs are counted likewise. A percentage is null where the mean size is within the margin. Agreement between methods doesn't show that they're right.", "quantities": [{"quantity": "the reaction energy, in eV", "methods_and_checks": [{"for": ["to *Ge (a back bond)"], "about": "Plane-wave PAW DFT on slabs in the DFT code, with no zero-point terms. A learned potential proposed the structures, r²SCAN+rVV10 converged them, and any other method is a single point on those. For five abstractions of H from silanes and germane by H or Br atoms in the gas, whose measured activation energies are 0.03 to 0.22 eV, r²SCAN+rVV10 and HSE06-D3(BJ) gave no barrier, and CCSD(T) on r²SCAN+rVV10's paths was 67% too low, so all missed our mark. The highest step of one atom's removal didn't predict the measured activation energies of eight whole etches of Si and SiO₂, and missed our mark. Three of those, all by halogens or their atoms, had a stage for which no path to a stable product was found, and the other five were off by 0.8 eV on average (about 80%). RPBE has no dispersion term, so can put a state that dispersion binds, as it does a large adsorbed molecule, far too high. The methods' agreement is therefore also counted without it. A value “on a cluster” is a hybrid's on the slab, corrected to the named method on a cluster that is cut from it, and so isn't independent of that hybrid's."}, {"for": ["to *GeH (a dimer bond)"], "about": "Plane-wave PAW DFT on slabs in the DFT code, with no zero-point terms. A learned potential proposed the structures, r²SCAN+rVV10 converged them, and any other method is a single point on those. For five abstractions of H from silanes and germane by H or Br atoms in the gas, whose measured activation energies are 0.03 to 0.22 eV, r²SCAN+rVV10 and HSE06-D3(BJ) gave no barrier, and CCSD(T) on r²SCAN+rVV10's paths was 67% too low, so all missed our mark. The highest step of one atom's removal didn't predict the measured activation energies of eight whole etches of Si and SiO₂, and missed our mark. Three of those, all by halogens or their atoms, had a stage for which no path to a stable product was found, and the other five were off by 0.8 eV on average (about 80%). RPBE has no dispersion term, so can put a state that dispersion binds, as it does a large adsorbed molecule, far too high. The methods' agreement is therefore also counted without it."}], "members": [{"member": "to *Ge (a back bond)", "note": "Its own record lists a doubt. One of its states has partly filled levels, and so no true spin state.", "r²SCAN+rVV10": -1.64, "HSE06-D3(BJ)": -1.55, "rev-vdW-DF2": -1.76, "RPBE": -1.26, "ωB97M-V on a cluster": -1.53}, {"member": "to *GeH (a dimer bond)", "note": "Its own record lists a doubt. One of its states has partly filled levels, and so no true spin state.", "r²SCAN+rVV10": -1.88, "HSE06-D3(BJ)": -1.87, "rev-vdW-DF2": -1.88, "RPBE": -1.28}], "agreement": {"margin": 0.03, "all methods but RPBE and ωB97M-V on a cluster": {"on_each_member's_sign": {"agree": 2, "disagree": 0}, "on_each_pair's_order": {"agree": 1, "disagree": 0}}, "all methods": {"on_each_member's_sign": {"agree": 2, "disagree": 0}, "on_each_pair's_order": {"agree": 0, "disagree": 0, "too_close_to_tell": 1}}, "HSE06-D3(BJ) against r²SCAN+rVV10": {"on_each_member's_sign": {"agree": 2, "disagree": 0}, "on_each_pair's_order": {"agree": 1, "disagree": 0}, "mean_difference": 0.05, "mean_absolute_difference_as_percent_of_the_mean_size": 2.8, "mean_absolute_difference_in_changes_between_members_as_percent_of_their_mean_size": 33.3}, "rev-vdW-DF2 against r²SCAN+rVV10": {"on_each_member's_sign": {"agree": 2, "disagree": 0}, "on_each_pair's_order": {"agree": 1, "disagree": 0}, "mean_difference": -0.06, "mean_absolute_difference_as_percent_of_the_mean_size": 3.4, "mean_absolute_difference_in_changes_between_members_as_percent_of_their_mean_size": 50.0}, "RPBE against r²SCAN+rVV10": {"on_each_member's_sign": {"agree": 2, "disagree": 0}, "on_each_pair's_order": {"agree": 0, "disagree": 0, "too_close_to_tell": 1}, "mean_difference": 0.49, "mean_absolute_difference_as_percent_of_the_mean_size": 27.8, "mean_absolute_difference_in_changes_between_members_as_percent_of_their_mean_size": 91.7}}}]}